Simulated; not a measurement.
{"formula": "Fe2RhPt3", "space_group": "Cmmm", "property": "magnetic moments under pressure", "method": {"name": "r²SCAN, from cells of slightly less and more volume with the shape and atoms relaxed, at 0 K", "program": "dft", "known_error": "In our tests of r²SCAN on three strongly magnetic metals, the net moment's fall with pressure was within 12% of the measured one in two of them, but three times too small in YFe₂, and in 29 crystals whose d ln m/d ln V was 1 or more, another meta-GGA found no magnetic order in half, and typically differed by a factor of two in the rest."}, "notes": ["The values leave out spin–orbit coupling.", "The remaining notes are on the crystal's structure and ground state.", "r²SCAN puts the magnetic metals Cr, Fe and Co too low in energy beside many of their compounds, so one that has been made can seem unstable, most of all where that element is among its competing phases.", "The magnetic orders were compared without spin–orbit coupling, which is strong on Rh, and can change which is lowest.", "r²SCAN can give a metal moments that are too large, or that the real one lacks, and can choose the wrong order."], "structure": {"cell": {"a": 3.847, "b": 11.552, "c": 3.838}, "sites": [["Fe", "4i", 0, 0.3365, 0], ["Rh", "2a", 0, 0, 0], ["Pt", "2c", 0.5, 0, 0.5], ["Pt", "4j", 0, 0.1683, 0.5]], "relaxed_in": "r²SCAN", "starting_structure": "a calculated one from the Alexandria database"}, "values": {"log_moment_slope_with_log_volume": 0.6, "hydrostatic_bulk_modulus_GPa": 230}, "ground_state": {"method": "r²SCAN", "program": "dft", "energy_above_hull_meV_per_atom": 11, "magnetic_order": "ferromagnetic"}, "notes_on_the_results": {"notes": ["With 2% less and more volume (steps of 0.02 in ln V), and the shape and atoms relaxed, in the same magnetic order, the pressure changes by +4.85 and −4.34 GPa, which is a bulk modulus of 230 GPa. Each 1% of volume changes a by 0.34%, b by 0.36% and c by 0.30%.", "The integral of the spin density's size, which is 1.54 μB per atom, changes by −1.11% when squeezed and by +1.27% when stretched, so d ln m/d ln V is 0.60. The net moment changes by −0.082 and +0.100 μB per formula unit."]}, "run_times": {"this_property": ["r²SCAN relaxation in a fixed cell, 8 runs (6 atoms, 972 k-points, spin-polarised): from 16 s (2 steps) to 24 s (4 steps) on 16 vCPUs (AMD EPYC), summing to 2.6 min."]}}